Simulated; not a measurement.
{"formula": "CaCuSb", "space_group": "P6_3/mmc", "property": "relaxed structure and formation energy", "method": {"name": "r²SCAN", "program": "dft", "known_error": "On compounds other than oxides and halides in our tests, it missed measured formation enthalpies by 0.06 eV per atom and volumes by 1.6% on average. Its competing phases and elements may have used any of our builds. Put on one zero, their energies agreed within 0.13 meV per atom in nine of ten, but about one magnetic run in fifty ended in another state."}, "notes": ["The hull is built from a list of measured and predicted phases of these elements, in the same method. Most of those were relaxed by a learned potential and then loosely by DFT, which in a few left the potential's cell as it was.", "In our tests the cohesive energies of 22 transition metals missed by 0.4 eV per atom on average, and a compound carries its elements' errors in proportion.", "The formation energy is relative to fcc Ca, fcc Cu and rhombohedral Sb."], "caution": "Some of these results are doubtful; see the notes after them.", "values": {"formation_energy_eV_per_atom": -0.791, "energy_above_hull_meV_per_atom": 0, "cohesive_energy_eV_per_atom": 3.63, "band_gap_eV": 0.0, "states_at_fermi_level_per_eV_per_atom": 0.02, "unenhanced_sommerfeld_coefficient_mJ_per_K2_per_mol_of_atoms": 0.06, "density_g_per_cm3": 5.34, "volume_Å3_per_atom": 23.36, "magnetic_order": "none", "formation_energy_with_spin_orbit_eV_per_atom": -0.79, "band_gap_with_spin_orbit_eV": 0.0, "states_at_fermi_level_with_spin_orbit_per_eV_per_atom": null, "dimensions_of_bonding": 3, "is_polar": false, "nearest_neighbours_Å": {"Cu–Sb": 2.56, "Ca–Cu": 3.29}, "neighbours": {"Ca": "6 Cu at 3.29 Å and 6 Sb at 3.29 Å", "Cu": "3 Sb at 2.56 Å and 6 Ca at 3.29 Å", "Sb": "3 Cu at 2.56 Å and 6 Ca at 3.29 Å"}, "lowest_mixture_of_other_formulas": [{"formula": "CaSb", "space_group": "P-62m", "share_of_atoms": 0.667, "formation_energy_eV_per_atom": -1.098, "structure_is_by_analogy": true}, {"formula": "Cu", "share_of_atoms": 0.333}], "energy_above_that_mixture_meV_per_atom": -59}, "measured": ["Measured at an unlisted temperature: a = 4.451 Å and c = 8.146 Å (Iandelli, Revue de Chimie Minerale 24, 28, 1987; COD 1540131). The relaxed volume is 0.3% larger.", "Measured: volume 23.29 Å³/atom (diffraction)."], "structure": {"cell": {"a": 4.432, "c": 8.241}, "sites": [["Ca", "2a", 0, 0, 0], ["Cu", "2c", "1/3", "2/3", 0.25], ["Sb", "2d", "1/3", "2/3", 0.75]], "relaxed_in": "r²SCAN", "before_relaxation": {"source": "a calculated one from the Open Quantum Materials Database", "space_group": "Pnma", "cell": {"a": 7.567, "b": 4.519, "c": 7.812}, "sites": [["Ca", "4c", 0.0004, 0.25, 0.2083], ["Cu", "4c", 0.3281, 0.25, 0.9208], ["Sb", "4c", 0.2185, 0.25, 0.5942]]}}, "notes_on_the_results": {"notes": ["DFT reaches this structure both by itself and after a learned potential has taken the relaxation's first steps. No distortion of lower symmetry was looked for, except any that an order of spins or orbitals brings, so the crystal may be unstable against one.", "The values with spin–orbit coupling rest on a further run, with no atom moved. All the others leave it out. The states vary steeply with energy near the Fermi level, so their average can be far from the density at that level itself.", "The states at the Fermi level are averaged over about 0.1 eV. Its bands overlap so little that this average may be what gives it most of them, so they and the Sommerfeld coefficient are only rough.", "The crystal's relaxation began in space group Pnma with 12 atoms in the primitive cell, and ended within 0.03 Å of the higher symmetry of space group P6_3/mmc.", "Learned potentials relaxed some other structures of this formula and put them higher, and DFT didn't calculate them. The nearest is in space group F-43m, and is estimated to lie about 80 meV per atom higher.", "The relaxed crystal is itself among the listed phases, one from the Materials Project, and the Materials Project or the COD lists a sample in its space group.", "No lower state came from starting with parallel spins.", "Any gap is under 0.05 eV, as the valence and conduction bands touch or nearly do.", "With spin–orbit coupling it has no gap, as the valence and conduction bands overlap by at least 0.15 eV. Without it there is none, as they touch.", "Its bands, in r²SCAN, touch or overlap only slightly, and that functional can close a real gap."]}, "run_times": {"relaxation_and_ground_state": ["The learned potential PET-MAD, first guess at the structure, which DFT may not use (12 atoms): 12 s on 4 vCPUs (Intel Xeon).", "r²SCAN single point, 10 runs: from 7 s (6 atoms, 320 k-points, light settings) to 28 s (12 atoms, 128 k-points, spin-polarised, light settings) on 4 vCPUs (Intel Xeon), summing to 2.7 min.", "r²SCAN relaxation, 2 runs (12 atoms): 17 s (320 k-points, 3 steps) and 50 s (144 k-points, 6 steps) on 16 vCPUs (Intel Xeon).", "r²SCAN relaxation, 3 runs: from 12 s (6 atoms, 405 k-points, 2 steps) to 42 s (12 atoms, 54 k-points, 7 steps) on 4 vCPUs (Intel Xeon), summing to 69 s.", "r²SCAN single point with band energies, 2 runs (6 atoms, 405 k-points): 10 s (bands at 33 k-points) and 17 s (bands at 148 k-points) on 4 vCPUs (Intel Xeon).", "r²SCAN single point with band energies (6 atoms, 405 k-points, bands at 417 k-points): 13 s on 16 vCPUs (Intel Xeon).", "r²SCAN single point with density of states (6 atoms, 196 k-points, 1,568-point k-mesh for the density of states): 15 s on 4 vCPUs (Intel Xeon).", "r²SCAN+SOC single point with density of states (6 atoms, 196 k-points, 1,568-point k-mesh for the density of states): 28 s on 16 vCPUs (Intel Xeon).", "r²SCAN+SOC single point with band energies (6 atoms, 196 k-points, bands at 10 k-points): 21 s on 4 vCPUs (Intel Xeon).", "Together these used 49 vCPU-minutes."]}}